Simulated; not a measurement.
{"formula": "YbPdSn2", "space_group": "Cmcm", "property": "optical response and colour of a metal", "method": {"name": "r²SCAN", "program": "dft", "known_error": "In our tests on 21 metals, its reflectance near 633 nm missed the measured one by 4 percentage points in the median, but by 19 to 28 in copper, TiN and AuAl₂, and in an earlier test by 38 in VN."}, "notes": ["The spectrum is that of independent particles, without local fields or spin–orbit coupling. The free electrons' damping isn't calculated, but taken as 0.1 eV. The transitions between bands are smeared by 0.1 eV, and their lifetimes, which would smooth peaks and dips, are left out.", "A reflectance is a flat surface's at normal incidence, and the colour is that of its mirror reflection in daylight. They and ε are means over polarisations. The film is free-standing and has that mean ε, and the sunlight is AM1.5G. The sphere is far smaller than the wavelength, and a value for a range is a mean over photon energy.", "Correlation, which makes the electrons of a narrow f band heavier, is left out, so the real plasma energies are probably lower. r²SCAN misplaces the f levels of Yb, so the transitions from or to them are unreliable.", "The lowest plasmon is taken as the first energy at which ε₁ rises through zero with an ε₂ under 2, or under 5 if that zero is sharp. The strongest peak of energy loss can lie far higher. Over 8 eV ε₁ often grazes zero, so the plasmon can be many eV wide, and another zero could have counted. Its energy hasn't been tested against measurement.", "The remaining notes are on the crystal's structure and ground state.", "r²SCAN binds trivalent Yb too weakly, by about 0.6 eV for each Yb atom beyond its usual error, and divalent YbCl₂ by 0.4, in our tests against measurement. It also puts Yb's filled 4f levels too high, which narrows the gap of a compound of divalent Yb or closes it."], "caution": "The crystal's structure or ground state is in some doubt; see the notes after the results.", "structure": {"cell": {"a": 4.424, "b": 11.172, "c": 7.342}, "sites": [["Yb", "4c", 0, 0.0727, 0.25], ["Pd", "4c", 0, 0.8019, 0.25], ["Sn", "8f", 0, 0.3613, 0.042]], "relaxed_in": "r²SCAN", "starting_structure": "a measured one from the Crystallography Open Database"}, "values": {"unscreened_plasma_energy_of_free_electrons_eV": 3.94, "least_unscreened_plasma_energy_over_polarisations_eV": 3.87, "polarisation_of_plasmon_and_onset": "none, as they are those of the mean ε", "lowest_plasmon_eV": 13.24, "interband_onset_eV": null, "reflectance_percent": {"450 nm": 50, "550 nm": 53, "633 nm": 52, "650 nm": 52}, "permittivity_at_633_nm": {"ε1": 0.09, "ε2": 18}, "interband_ε2": {"0.5 eV": 78, "0.75 eV": 48, "1 eV": 27, "1.25 eV": 22, "1.5 eV": 20, "2 eV": 18, "3 eV": 14, "5 eV": 7.5}, "colour_CIELAB": {"L*": 78, "a*": -2, "b*": 2, "C*": 3}, "sunlight_absorbed_by_an_opaque_piece_percent": 42, "daylight_through_a_10_nm_film_percent": 25, "width_of_hyperbolic_range_eV": 0.0, "absorption_of_a_small_sphere_in_water_um2_per_um3": {"400 to 700 nm": 15, "700 to 1350 nm": 6.3}, "mean_interband_ε2_from_800_to_2500_nm": 37}, "ground_state": {"method": "r²SCAN", "program": "dft", "energy_above_hull_meV_per_atom": 0, "magnetic_order": "none"}, "notes_on_the_results": {"notes": ["The free electrons' plasma energy is 3.94 eV (3.9 along a, 4.0 along b and 4.0 along c). The mean ε₁ first rises through zero at 1.93 eV, but with an ε₂ of 18 that is too damped to count as a plasmon. The lowest zero that is sharp, or has little loss, is the plasmon at 13.24 eV.", "The mean ε₂ of the transitions between bands is already over 1 at 0.3 eV, the lowest energy that is looked at, so no onset is given. A clear window, in which it stays under 1 just above the plasmon, is looked for only where the plasmon lies under 5 eV.", "At 633 nm, by axis, ε is 6.6 + 14i along a, −6.4 + 23i along b and 0.09 + 17i along c. Depending on the polarisation, it reflects 43% along a, 62% along b and 51% along c, a contrast of 19 points.", "The absorption of a small sphere of it in water has no strong, clear peak between 0.5 and 5 eV, but rises to 71 μm² per μm³ by 5 eV. The sphere's plasmon needs ε₁ near −3.5 and a small ε₂.", "From 1.19 eV to 3.36 eV, ε₁ is negative for one polarisation and positive for another, and that is the widest of several such stretches. But to count as hyperbolic it has to be larger in size than ε₂ in both, and no such range is 0.05 eV wide. Within that stretch it comes nearest at 2.24 eV, where ε is 6.1 + 17i along a, −7.0 + 20i along b and −1.2 + 17i along c.", "The remaining notes are on the crystal's structure and ground state.", "Learned potentials relaxed some other structures of this formula and put them higher, and DFT didn't calculate them, so one may still be lower.", "Spin–orbit coupling takes the ground state's density of states at the Fermi level from 0.49 to 1.08 per eV per atom. So large a change may come from a sharp peak, and is then unreliable."]}, "run_times": {"this_property": ["r²SCAN single point with independent-particle optics (8 atoms, 320 k-points, 72 empty bands): 76 min on 4 vCPUs (AMD EPYC)."]}}